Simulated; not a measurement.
{"formula": "Ba3P2", "space_group": "Ia-3", "property": "band gap", "method": {"name": "HSE06, without phonons or spin–orbit coupling, but for the values that name the coupling", "program": "dft", "known_error": "In our tests on 150 semiconductors to which it gave 1 to 4 eV, HSE06 missed the measured gap by 0.3 eV on average, and was up to about 1 eV too narrow in ionic ones."}, "caution": "The crystal's structure or ground state is in some doubt; see the notes after the results.", "values": {"band_gap_eV": 1.64, "gap_type": "direct", "valence_top_at": "Γ", "conduction_bottom_at": "Γ", "least_direct_gap_eV": 1.64, "band_gap_with_spin_orbit_eV": 1.6}, "structure": {"cell": {"a": 14.978}, "sites": [["Ba", "48e", 0.0951, 0.1402, 0.6324], ["P", "8a", 0, 0, 0], ["P", "24d", 0.2913, 0, 0.25]], "relaxed_in": "r²SCAN+rVV10", "starting_structure": "a guess, made by putting other elements into another crystal's structure, and relaxing or resizing it with learned potentials"}, "ground_state": {"method": "r²SCAN+rVV10", "program": "dft", "energy_above_hull_meV_per_atom": 65, "band_gap_eV": 1.2, "magnetic_order": "none"}, "notes_on_the_results": {"notes": ["The gap with spin–orbit coupling is HSE06's, less the 0.04 eV that the coupling takes from the gap in r²SCAN on this structure.", "The remaining notes are on the crystal's structure and ground state.", "The crystal lies 65 meV per atom above another structure of this formula, one from the Materials Project in space group I-42d."]}, "run_times": {"this_property": ["HSE06 single point with band energies (40 atoms, 2×2×2 k-mesh, bands at 1 k-point): 28 s on 32 vCPUs (Intel Xeon).", "r²SCAN single point (40 atoms, 2×2×2 k-mesh): 18 s on 4 vCPUs (AMD EPYC).", "r²SCAN single point (40 atoms, 3×3×3 k-mesh): 16 s on 16 vCPUs (Intel Xeon).", "r²SCAN single point with band energies, 2 runs (40 atoms, 2×2×2 k-mesh): 9 s (bands at 2 k-points) and 12 s (bands at 7 k-points) on 16 vCPUs (AMD EPYC).", "r²SCAN+SOC single point with band energies (40 atoms, 2×2×2 k-mesh, with a search for the band edges over many further k-points): 1.9 min on 16 vCPUs (Intel Xeon).", "Together these used 57 vCPU-minutes.", "Of these, the runs added for a study of the band edges with spin–orbit coupling (methods run: r²SCAN, r²SCAN+SOC) used 42 vCPU-minutes.", "A calculation may also rest on runs that weren't added for it."]}}